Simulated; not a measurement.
{"formula": "In4Sb3As", "space_group": "P-43m", "property": "a calculation that gave no result", "of": {"calculation": "a search for hops in a learned potential", "settings": {"ion": "In", "by": "vacancy"}}, "method": {"name": "a search for hops in a learned potential, for the crystal as relaxed in r²SCAN+rVV10", "program": "UPET 0.3.1, and the DFT code"}, "caution": "The crystal's structure or ground state is in some doubt; see the notes after the results.", "structure": {"cell": {"a": 6.413}, "sites": [["In", "4e", 0.2413, 0.2413, 0.2413], ["Sb", "3c", 0, 0.5, 0.5], ["As", "1a", 0, 0, 0]], "relaxed_in": "r²SCAN+rVV10", "starting_structure": "an ordered model of a disordered alloy, made by putting other elements into a structure from the Materials Project or the Crystallography Open Database and relaxing it with the learned potential PET-OMat"}, "ground_state": {"method": "r²SCAN+rVV10", "program": "dft", "energy_above_hull_meV_per_atom": 15, "magnetic_order": "none"}, "notes_on_the_results": {"notes": ["No barrier is given for In by vacancies, since the lowest path that was found between In's own sites needs a hop of 4.54 Å, while As's lie 2.68 Å from them, so that a cycle of jumps through those, which isn't tried, may be lower. So DFT had no sound path to calculate. The search ran in the learned potential PET-MAD, in a supercell of 64 atoms that repeats every 12.8 Å, with the crystal's lattice held. The vacancy and its saddles were then relaxed again in a cell of 256 atoms (22.2 Å), whose energies are given. Energies are counted from the vacancy's lowest form. The lowest hops are one of 4.54 Å along ⟨110⟩, with its saddle at 1.24 eV; one of 4.38 Å along ⟨110⟩, at 1.43 eV; one of 4.69 Å along ⟨110⟩, at 1.49 eV. Of 4 candidate hops, 3 were followed to a saddle. As the potential relaxes them, without DFT, the hops that it followed to a saddle cross the crystal in all three directions at 1.24 eV, which fails a check and may be far off. That figure doesn't count as a value. Every barrier, place, length and energy here, but the perfect crystal's, comes from structures that the learned potential relaxed and DFT didn't. Within one search, any second potential only recalculates the energies, with no atom moved, and its figures aren't given here.", "The remaining notes are on the crystal's structure and ground state.", "The ground state's bands, in r²SCAN+rVV10, touch or overlap only slightly, and that functional can close a real gap."]}, "run_times": {"this_calculation": ["The learned potential PET-MAD, relaxations and nudged elastic bands for a vacancy's hops (63 atoms, at least 3 paths, minima and saddles relaxed again with 255 atoms): 2.7 min on 16 vCPUs (AMD EPYC)."]}}